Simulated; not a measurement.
{"formula": "Sr3Be2O5", "space_group": "P2_1/c", "property": "lattice thermal conductivity", "of": {"temperature_K": 600}, "method": {"name": "the phonons' Boltzmann equation with three-phonon, four-phonon and isotope scattering, and wave-like tunnelling between branches, on forces from r²SCAN", "program": "The DFT code, phono3py 4.13 and FourPhonon 1.3, with our own scripts for the force constants", "known_error": "In our tests near 300 K, some in PBEsol, crystals that were too anharmonic for this method or had imaginary modes came out at 0.3 to 4 times the measured value."}, "notes": ["The crystal is taken as perfectly ordered, and any mixing of its elements on one kind of site, as in a solid solution, would usually lower the conductivity, and greatly if their masses differ widely.", "An element's sites are numbered in the order in which the structure lists them.", "Wavevectors q are in the reciprocal axes of the conventional cell.", "The remaining notes are on the crystal's structure and ground state.", "The gap in r²SCAN is typically 20 to 30% too narrow, by our tests."], "caution": "Some of these results are doubtful; see the notes after them.", "structure": {"cell": {"a": 3.715, "b": 9.599, "c": 7.902, "beta": 99.15}, "sites": [["Sr", "2a", 0, 0, 0], ["Sr", "4e", 0.4299, 0.1811, 0.6572], ["Be", "4e", 0.131, 0.6066, 0.1447], ["O", "2c", 0, 0, 0.5], ["O", "4e", 0.0087, 0.7396, 0.6217], ["O", "4e", 0.422, 0.5599, 0.2961]], "relaxed_in": "r²SCAN", "starting_structure": "a calculated one from the Open Quantum Materials Database"}, "values": {"conductivity_W_per_m_K": null}, "ground_state": {"method": "r²SCAN", "program": "dft", "energy_above_hull_meV_per_atom": 3, "magnetic_order": "none"}, "notes_on_the_results": {"notes": ["The conductivity isn't settled, since at 600 K the calculated widths of its phonons are on average 22.1% of their frequencies, counting none as over 100%, and we trust this perturbation theory only up to 8%. Without four-phonon scattering, whose calculated rates are unsure once they are so high, the mean width would be 8.6%. The fitted force constants give no imaginary phonon.", "The solution itself came to 0.76 W/(m K), as a mean over directions. That and the figures below may be far off, and count as no values. In our tests, crystals that were too anharmonic mostly came out at 0.4 to 0.9 times their measured conductivities, but CuI at 4 times. The force constants were fitted to the forces in 70 randomly displaced supercells, with Born charges found by perturbation theory with r²SCAN.", "By direction, the solution came to 0.65 W/(m K) along a, 0.89 along b and 0.68 along c, and its principal values are 0.51, 0.88 and 0.89. The lowest lies 38° from a.", "The heat capacity is 2.70 MJ/(m³ K). In displacements as large as classical thermal motion's, the cubic forces are 21% of the harmonic ones. The strongest bonds set that figure, which says little of a loosely held atom. Over all the modes, most of which carry little heat, the phonons' widths are on average 22.1% of their frequencies, and would be 8.6% without four-phonon scattering. Four-phonon collisions make 35% of the scattering of those that carry the heat.", "Half of the heat is carried by phonons below 215 cm⁻¹, and nine tenths below 586, in a spectrum that reaches 1068 and whose widest gap runs from 732 to 939. Half is carried by free paths of over 0.38 nm, in modes that hold 9.3% of the heat capacity. Half is carried by phonons that are faster than 1.7 km/s, and half by those that live longer than 0.26 ps. These medians follow whichever modes still carry the heat, so more scattering can raise them.", "By frequency, in steps of 100 cm⁻¹ from zero, the shares of the heat are 26, 23, 9, 14, 10, 12 and 2%, with 5% above 700. By branch, counted from the lowest at each wavevector, the first 6 carry 5, 1, 4, 3, 5 and 2%, and the other 54 together 80%.", "These are the 8 modes with the largest shares of the heat on this mesh of 325 wavevectors, each with its number of equivalent wavevectors, its frequency, speed and lifetime, and their joint share: branch 1 at q = (0, 1/5, 0), ×2, 18 cm⁻¹, 2.5 km/s, 5.4 ps, 2.2%; branch 48 at q = (1/13, 1/5, −1/5), ×4, 590 cm⁻¹, 5.0 km/s, 0.55 ps, 1.0%; branch 1 at q = (0, 0, 1/5), ×2, 25 cm⁻¹, 2.7 km/s, 1.5 ps, 1.0%; branch 8 at q = (1/13, 1/5, 1/5), ×4, 97 cm⁻¹, 5.2 km/s, 0.28 ps, 0.8%; branch 48 at q = (1/13, 1/5, 0), ×4, 580 cm⁻¹, 4.6 km/s, 0.49 ps, 0.8%; branch 4 at q = (0, 1/5, 0), ×2, 46 cm⁻¹, 5.1 km/s, 0.45 ps, 0.8%; branch 8 at q = (1/13, 0, 1/5), ×2, 84 cm⁻¹, 5.8 km/s, 0.39 ps, 0.8%; branch 6 at q = (2/13, 0, 0), ×2, 81 cm⁻¹, 5.5 km/s, 0.41 ps, 0.6%. The modes nearest Γ also stand for the longer waves that the mesh misses, so their shares, and those of the lowest frequencies, depend on the mesh. The four-phonon rates are sampled at random, so the lifetime and share of a mode that is scattered mostly that way can be far off.", "It would be 55% higher without four-phonon scattering, the same with one isotope of each element, and the same by relaxation times, which treat every collision as resisting the flow. Tunnelling between modes gives 69% of it, or 0.53 W/(m K), which is left out of the shares of the heat above. In grains of 100 nm, whose walls scatter every phonon, it is 0.76 W/(m K), or 100% as much. That includes 0.53 W/(m K) of tunnelling, which was calculated again with the walls' scattering added to the modes' widths. Of the heat in those grains, tunnelling aside, half is carried below 218 cm⁻¹ and nine tenths below 586, and the lowest three branches carry 10%. With tunnelling, the conductivity within such a grain is 0.65 W/(m K) along a, 0.89 along b and 0.68 along c. Tunnelling isn't calculated again for the mean values without four-phonon scattering and with one isotope of each element, but is held at 0.53 W/(m K).", "By the fitted force constants, the lowest optical mode at Γ is 16 cm⁻¹, with 77% of its kinetic energy on O (68% on O1) and 17% on Sr; and the lowest mode of the waves that double the cell, at q = (1/2, 0, 0), is 34 cm⁻¹, with 60% of its kinetic energy on Sr (52% on Sr2) and 38% on O (31% on O1). Under 40 cm⁻¹ the fit can be off by tens of cm⁻¹, and can hide a weak instability. A mode can be low because its atoms are heavy, so these shares needn't show which atom is held most loosely.", "At 600 K its phonons are strongly damped. Heat then also shifts their frequencies, which is left out, and can change the value by a third or more. The widths and the four-phonon share may be too high, and the conductivity too low, since the crystal has stiff bonds, with phonons up to 1068 cm⁻¹, and where such bonds swing, as in a molecular ion, this method can overstate four-phonon scattering.", "In its harmonic spectrum, by frozen waves, a mode at Γ or on the zone's boundary is too soft, beside the calculation's noise, to be sure of its frequency or that it's real."]}, "run_times": {"this_property": ["Drawing of randomly displaced supercells: 2 s on 4 vCPUs (AMD EPYC).", "r²SCAN single point, 62 runs: from 7 s (60 atoms, 2×2×2 k-mesh) to 23 s (100 atoms, 2×2×2 k-mesh) on 16 vCPUs (AMD EPYC), summing to 11 min.", "r²SCAN single point, 12 runs: from 14 s to 20 s (both of those: 80 atoms, 2 k-points) on 4 vCPUs (AMD EPYC), summing to 3.2 min.", "r²SCAN DFPT permittivity and Born charges with their ground state (20 atoms, 36 k-points, further k-points of its own for the field's response): 14 s on 16 vCPUs (AMD EPYC).", "phono3py and FourPhonon, phonon Boltzmann transport with three-phonon scattering and randomly sampled four-phonon processes, after a fit of force constants to given forces (20 atoms, 325 three-phonon q-points): 9.0 min on 16 vCPUs (AMD EPYC).", "Together these used 5.7 vCPU-hours."]}}